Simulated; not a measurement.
{"formula": "La2Pd6Sn", "space_group": "P-3m1", "property": "optical response and colour of a metal", "method": {"name": "r²SCAN", "program": "dft", "known_error": "In our tests on 21 metals, its reflectance near 633 nm missed the measured one by 4 percentage points in the median, but by 19 to 28 in copper, TiN and AuAl₂, and in an earlier test by 38 in VN."}, "notes": ["The spectrum is that of independent particles, without local fields or spin–orbit coupling. The free electrons' damping isn't calculated, but taken as 0.1 eV. The transitions between bands are smeared by 0.1 eV, and their lifetimes, which would smooth peaks and dips, are left out.", "A reflectance is a flat surface's at normal incidence, and the colour is that of its mirror reflection in daylight. They and ε are means over polarisations. The film is free-standing and has that mean ε, and the sunlight is AM1.5G. The sphere is far smaller than the wavelength, and a value for a range is a mean over photon energy.", "r²SCAN misplaces the f levels of La, so the transitions from or to them are unreliable.", "The lowest plasmon is taken as the first energy at which ε₁ rises through zero with an ε₂ under 2, or under 5 if that zero is sharp. The strongest peak of energy loss can lie far higher. Over 8 eV ε₁ often grazes zero, so the plasmon can be many eV wide, and another zero could have counted. Its energy hasn't been tested against measurement."], "values": {"unscreened_plasma_energy_of_free_electrons_eV": 3.52, "least_unscreened_plasma_energy_over_polarisations_eV": 2.93, "polarisation_of_plasmon_and_onset": "along c", "lowest_plasmon_eV": 10.36, "interband_onset_eV": null, "reflectance_percent": {"450 nm": 49, "550 nm": 50, "633 nm": 54, "650 nm": 53}, "permittivity_at_633_nm": {"ε1": 2.8, "ε2": 21}, "interband_ε2": {"0.5 eV": 71, "0.75 eV": 30, "1 eV": 21, "1.25 eV": 20, "1.5 eV": 19, "2 eV": 21, "3 eV": 13, "5 eV": 7.9}, "colour_CIELAB": {"L*": 77, "a*": 2, "b*": 2, "C*": 3}, "sunlight_absorbed_by_an_opaque_piece_percent": 45, "daylight_through_a_10_nm_film_percent": 25, "width_of_hyperbolic_range_eV": 0.0, "absorption_of_a_small_sphere_in_water_um2_per_um3": {"400 to 700 nm": 16, "700 to 1350 nm": 5.7}, "mean_interband_ε2_from_800_to_2500_nm": 28}, "structure": {"cell": {"a": 5.808, "c": 6.166}, "sites": [["La", "2d", "1/3", "2/3", 0.1948], ["Pd", "6i", 0.1742, 0.8258, 0.6784], ["Sn", "1a", 0, 0, 0]], "relaxed_in": "r²SCAN", "starting_structure": "a calculated one from the Alexandria database"}, "ground_state": {"method": "r²SCAN", "program": "dft", "energy_above_hull_meV_per_atom": 53, "magnetic_order": "none"}, "notes_on_the_results": {"notes": ["The free electrons' plasma energy is 3.52 eV (2.9 across c and 4.5 along c). The plasmon is given for light polarised along c, where the crystal conducts best. That polarisation's ε₁ first rises through zero at 2.34 eV, but with an ε₂ of 11 that is too damped to count as a plasmon. The lowest zero that is sharp, or has little loss, is the plasmon at 10.36 eV.", "For light polarised along c, the ε₂ of the transitions between bands is already over 1 at 0.3 eV, the lowest energy that is looked at, so no onset is given. A clear window, in which it stays under 1 just above the plasmon, is looked for only where the plasmon lies under 5 eV.", "At 633 nm, by axis, ε is 5.7 + 24i across c and −3.1 + 16i along c.", "The absorption of a small sphere of it in water has no strong, clear peak between 0.5 and 5 eV, but rises to 66 μm² per μm³ by 5 eV. The sphere's plasmon needs ε₁ near −3.5 and a small ε₂.", "From 0.86 eV to 2.33 eV, ε₁ is negative for one polarisation and positive for another, and that is the widest of several such stretches. But to count as hyperbolic it has to be larger in size than ε₂ in both, and no such range is 0.05 eV wide. Within that stretch it comes nearest at 1.20 eV, where ε is 11 + 20i across c and −14 + 19i along c."]}, "run_times": {"this_property": ["r²SCAN single point with independent-particle optics (9 atoms, 448 k-points, 180 bands, k·p interpolation between the k-points): 2.1 min on 4 vCPUs (AMD EPYC)."]}}